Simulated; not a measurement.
{"formula": "K3Er(SO4)3", "space_group": "Pc", "property": "band gap", "method": {"name": "HSE06, without phonons or spin–orbit coupling", "program": "our DFT code"}, "notes": ["Real 4f levels can lie within the gap, and absorb light below it.", "The remaining notes are on the crystal's structure and ground state.", "Er is calculated as trivalent, with its 4f electrons held in the core, so their moment and levels are left out. Its PAW file is pslibrary's, regenerated with an added f projector that was set by agreement with VASP."], "values": {"band_gap_eV": 7.27, "gap_type": "direct", "valence_top_at": "Γ", "conduction_bottom_at": "Γ", "least_direct_gap_eV": 7.27}, "structure": {"cell": {"a": 9.19, "b": 14.648, "c": 8.982, "beta": 110.94}, "sites": [["K", "2a", 0, 0.013, 0], ["K", "2a", 0.1123, 0.4445, 0.2179], ["K", "2a", 0.1656, 0.2634, 0.9271], ["K", "2a", 0.5171, 0.487, 0.0128], ["K", "2a", 0.6176, 0.0758, 0.1751], ["K", "2a", 0.6412, 0.2634, 0.8881], ["Er", "2a", 0.3386, 0.1449, 0.4318], ["Er", "2a", 0.8469, 0.3256, 0.4729], ["S", "2a", 0.0043, 0.1936, 0.2551], ["S", "2a", 0.2624, 0.3461, 0.6301], ["S", "2a", 0.3539, 0.0456, 0.8057], ["S", "2a", 0.5062, 0.3101, 0.2686], ["S", "2a", 0.7618, 0.1552, 0.6136], ["S", "2a", 0.8363, 0.4479, 0.8189], ["O", "2a", 0.0718, 0.1436, 0.4087], ["O", "2a", 0.1015, 0.3201, 0.6206], ["O", "2a", 0.138, 0.202, 0.1978], ["O", "2a", 0.2124, -0.0028, 0.8087], ["O", "2a", 0.2566, 0.4301, 0.5405], ["O", "2a", 0.3271, 0.2705, 0.5614], ["O", "2a", 0.3398, 0.0571, 0.6375], ["O", "2a", 0.3573, 0.3565, 0.7998], ["O", "2a", 0.3788, 0.3714, 0.1816], ["O", "2a", 0.3805, 0.1323, 0.8907], ["O", "2a", 0.4455, 0.2159, 0.2705], ["O", "2a", 0.4844, 0.0198, 0.3837], ["O", "2a", 0.5866, 0.3423, 0.4359], ["O", "2a", 0.5986, 0.156, 0.6086], ["O", "2a", 0.6297, 0.3071, 0.1978], ["O", "2a", 0.6739, 0.4371, 0.8074], ["O", "2a", 0.7687, 0.1674, 0.4511], ["O", "2a", 0.8375, 0.07, 0.6866], ["O", "2a", 0.8442, 0.237, 0.7037], ["O", "2a", 0.8485, 0.4348, 0.6586], ["O", "2a", 0.8748, 0.1448, 0.1376], ["O", "2a", 0.8874, 0.4559, 0.3653], ["O", "2a", 0.9404, 0.3847, 0.9345], ["O", "2a", 0.9541, 0.2854, 0.2848]], "relaxed_in": "r²SCAN", "starting_structure": "a calculated one from the Materials Project"}, "ground_state": {"method": "r²SCAN", "program": "our DFT code", "energy_above_hull_meV_per_atom": 0, "band_gap_eV": 6.14, "magnetic_order_without_4f_moments": "none"}, "notes_on_the_results": {"on_the_method": {"known_error": "In our tests on 19 crystals other than halides to which it gave over 6 eV, HSE06 missed the measured gap, mostly an edge of absorption, by 0.65 eV on average, and was usually too narrow."}}, "run_times": {"this_property": ["Our DFT code, HSE06 single point with band energies (76 atoms, 4 k-points, bands at 6 k-points): 11 min on 32 vCPUs (AMD EPYC)."]}}